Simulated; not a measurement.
{"material": "amorphous Zr₀.₉La₀.₁O₁.₁₉N₀.₅₁ on GaN", "family": "amorphous insulators on GaN and silicon carbide", "design": {"channel": "GaN", "host": "Zr", "guest": "La", "share": 0.1, "nitrogen": 0.3}, "what": "one cell of amorphous Zr₀.₉La₀.₁O₁.₁₉N₀.₅₁", "formula": "La4Zr35N20O46", "method": "Quenched from the melt with the learned potential PET-MAD, which also gave the vibrations, and relaxed with its cell in r²SCAN (our DFT code). The gap with vibrations is from one snapshot, so its difference from the gap at rest is noisy. A gap is at Γ. It passes over one filled level for every 20 anions, and up to as many empty ones that are spread over fewer than ten atoms. The optical permittivity is from r²SCAN in VASP.", "check_against_measurements": {"summary": "Barriers for holes were compared with 18 photoemission values from three groups, mostly of simple oxides on GaN. A change of insulator within one group's values was 0.63 eV off, against 1.03 eV for predicting no change, but among the metal oxides alone it was hardly better than predicting no change. Barriers for electrons failed the same check (1.6 eV off, no better than no change), and oxynitrides, the interface's own dipole and the other properties are unchecked.", "properties": {"barrier for holes": {"bar": "missed, with an error in a change of 0.63 eV, where 0.5 was allowed and predicting no change gives 1.03", "least_change_taken_as_resolved": "0.65 eV"}}, "failed": {"barrier for electrons": "an error in a change of 1.63 eV, against a bar of 0.50 and 1.60 for predicting no change"}}, "known_limit": "Against 12 measured cases on GaN and SiC, ten of this method's conduction edges were within about 0.8 eV, as often high as low. MgO's was about 3 eV too low, and that of an oxide of Al and Ti 1.5 eV too high. So a change in the barrier for electrons between insulators was no better than predicting none.", "caveats": ["By our own rule, a cell is partly crystallised if its cations' strongest Bragg peak is over half a perfect crystal's. Glassy ones have 0.15 to 0.4 of it, and some lie between.", "The hybrid's gaps of these glasses can miss those of real films by about 2 eV either way. Silica's is 9.9 eV against a measured 8.9 (Afanas'ev and Stesmans, 2000), and MgO's barriers on GaN are 2.3 eV for holes and 0.1 for electrons, against a measured 1.2 and 2.8 (Supardan and colleagues, 2019)."], "quench_ps": 13.8, "partly_crystallised": false, "density_g_cm3": 5.481, "optical_permittivity_zz": 5.609, "gap_ev": {"r2scan": 2.982, "hse06": 3.776, "dielectric_dependent_pbe0": 3.965, "dielectric_dependent_pbe0_with_vibrations": 3.691}, "cations": {"La": {"anions_around": 7.25, "median_bond_angstrom": 2.511}, "Zr": {"anions_around": 6.171, "median_bond_angstrom": 2.147}}, "largest_force_left_ev_angstrom": 0.042, "structure_from_learned_potential": {"lattice_angstrom": [[11.32, 0.0, 0.0], [0.0, 11.32, 0.0], [0.0, 0.0, 11.32]], "sites_fractional": [["Zr", 0.2794, 0.7143, 0.6116], ["N", 0.394, 0.7771, 0.4621], ["Zr", 0.8348, 0.0195, 0.0919], ["Zr", 0.5874, 0.7632, 0.1277], ["La", 0.7915, 0.8011, 0.869], ["Zr", 0.8292, 0.6099, 0.5515], ["O", 0.4777, 0.6224, 0.0507], ["Zr", 0.2416, 0.9676, 0.7782], ["Zr", 0.1524, 0.2757, 0.8016], ["O", 0.7785, 0.4257, 0.021], ["Zr", 0.3486, 0.4533, 0.4851], ["O", 0.5793, 0.3188, 0.962], ["N", 0.8148, 0.0362, 0.9115], ["O", 0.6256, 0.2136, 0.6141], ["O", 0.4361, 0.6995, 0.2477], ["O", 0.5956, 0.4622, 0.1419], ["O", 0.885, 0.7455, 0.6589], ["Zr", 0.0965, 0.7944, 0.0384], ["N", 0.4624, 0.8572, 0.0031], ["N", 0.2215, 0.895, 0.6158], ["O", 0.659, 0.117, 0.0999], ["Zr", 0.0221, 0.8665, 0.6137], ["N", 0.2733, 0.1352, 0.5049], ["La", 0.8197, 0.5699, 0.2044], ["Zr", 0.2761, 0.7271, 0.3196], ["O", 0.3947, 0.787, 0.7521], ["Zr", 0.5353, 0.663, 0.4125], ["O", 0.5388, 0.9223, 0.2017], ["O", 0.4221, 0.0996, 0.0465], ["N", 0.5825, 0.2279, 0.2948], ["O", 0.9851, 0.9293, 0.4498], ["N", 0.2197, 0.3664, 0.386], ["Zr", 0.6343, 0.319, 0.4486], ["N", 0.5784, 0.0902, 0.8186], ["Zr", 0.6216, 0.5288, 0.957], ["N", 0.8231, 0.2813, 0.7909], ["Zr", 0.4263, 0.5091, 0.1872], ["Zr", 0.8786, 0.3315, 0.616], ["Zr", 0.6746, 0.2977, 0.14], ["O", 0.1998, 0.8863, 0.3701], ["O", 0.9289, 0.4976, 0.6523], ["O", 0.7131, 0.6576, 0.0371], ["Zr", 0.9105, 0.3192, 0.957], ["Zr", 0.3591, 0.4752, 0.7569], ["O", 0.0043, 0.9318, 0.1349], ["Zr", 0.5868, 0.0011, 0.9798], ["O", 0.4564, 0.022, 0.6093], ["N", 0.2552, 0.3549, 0.6405], ["Zr", 0.1146, 0.5108, 0.081], ["O", 0.2437, 0.6112, 0.7684], ["O", 0.0604, 0.9733, 0.7605], ["O", 0.8653, 0.2282, 0.1181], ["O", 0.2217, 0.6048, 0.4498], ["Zr", 0.3646, 0.9574, 0.1472], ["Zr", 0.6402, 0.0037, 0.6563], ["O", 0.6648, 0.6942, 0.2857], ["N", 0.4841, 0.4935, 0.3613], ["N", 0.8312, 0.0061, 0.6437], ["O", 0.0976, 0.7052, 0.6156], ["O", 0.032, 0.1486, 0.3686], ["Zr", 0.0876, 0.4928, 0.3645], ["O", 0.7651, 0.3762, 0.2875], ["O", 0.6573, 0.6762, 0.5478], ["N", 0.4785, 0.5793, 0.845], ["Zr", 0.8454, 0.0489, 0.4611], ["Zr", 0.4032, 0.2549, 0.949], ["N", 0.7177, 0.8848, 0.0602], ["O", 0.2352, 0.56, 0.2228], ["O", 0.4679, 0.3199, 0.7691], ["O", 0.456, 0.3026, 0.4961], ["O", 0.2402, 0.8232, 0.16], ["Zr", 0.5556, 0.6791, 0.7089], ["N", 0.0453, 0.4321, 0.9268], ["Zr", 0.9199, 0.0956, 0.7822], ["La", 0.3541, 0.2205, 0.2948], ["O", 0.9908, 0.3677, 0.4523], ["Zr", 0.3645, 0.7214, 0.9222], ["N", 0.0109, 0.4207, 0.2129], ["Zr", 0.6262, 0.0511, 0.2918], ["O", 0.9901, 0.7678, 0.9018], ["N", 0.2892, 0.1473, 0.8036], ["O", 0.6308, 0.8471, 0.7386], ["Zr", 0.1407, 0.2545, 0.5145], ["O", 0.736, 0.4435, 0.5369], ["O", 0.9244, 0.6027, 0.4021], ["Zr", 0.3392, 0.9613, 0.483], ["O", 0.2189, 0.0705, 0.2003], ["O", 0.2059, 0.6462, 0.994], ["O", 0.7005, 0.6095, 0.8019], ["N", 0.4272, 0.5748, 0.6053], ["Zr", 0.64, 0.2512, 0.7922], ["O", 0.374, 0.3475, 0.1142], ["N", 0.0291, 0.2311, 0.662], ["La", 0.0402, 0.6014, 0.7886], ["O", 0.2255, 0.8666, 0.9226], ["O", 0.8111, 0.2292, 0.4668], ["Zr", 0.9171, 0.2775, 0.2944], ["O", 0.2798, 0.3758, 0.8992], ["O", 0.6633, 0.0068, 0.4671], ["N", 0.8104, 0.0534, 0.281], ["Zr", 0.0851, 0.9942, 0.287], ["O", 0.4119, 0.0265, 0.3242], ["O", 0.011, 0.6509, 0.1204], ["Zr", 0.3953, 0.1953, 0.6377], ["O", 0.0333, 0.1871, 0.9063]]}, "structure_after_r2scan": {"lattice_angstrom": [[11.199, -0.143, 0.112], [-0.143, 11.465, -0.064], [0.112, -0.064, 11.245]], "sites_fractional": [["Zr", 0.3046, 0.7076, 0.6222], ["N", 0.3982, 0.7775, 0.4681], ["Zr", 0.8311, 0.0209, 0.1037], ["Zr", 0.5782, 0.7639, 0.1399], ["La", 0.8027, 0.7957, 0.8961], ["Zr", 0.8382, 0.6279, 0.527], ["O", 0.4752, 0.6139, 0.0547], ["Zr", 0.1948, 0.9873, 0.8009], ["Zr", 0.1456, 0.2888, 0.8022], ["O", 0.7886, 0.436, 0.0252], ["Zr", 0.349, 0.4396, 0.4853], ["O", 0.5893, 0.3133, 0.9515], ["N", 0.8079, 0.0198, 0.9147], ["O", 0.6773, 0.3332, 0.614], ["O", 0.4389, 0.6764, 0.2625], ["O", 0.5968, 0.4567, 0.1392], ["O", 0.9071, 0.7581, 0.6365], ["Zr", 0.0927, 0.7916, 0.0491], ["N", 0.4646, 0.8422, 0.9932], ["N", 0.2399, 0.8877, 0.6594], ["O", 0.6484, 0.1066, 0.0992], ["Zr", 0.0569, 0.8576, 0.5869], ["N", 0.248, 0.1171, 0.517], ["La", 0.8138, 0.5643, 0.2135], ["Zr", 0.281, 0.7219, 0.3323], ["O", 0.4267, 0.7642, 0.7524], ["Zr", 0.5492, 0.6447, 0.4211], ["O", 0.4973, 0.9181, 0.2051], ["O", 0.4198, 0.0899, 0.0337], ["N", 0.5788, 0.2262, 0.2881], ["O", 0.9652, 0.944, 0.4568], ["N", 0.2236, 0.3547, 0.3808], ["Zr", 0.6287, 0.3505, 0.4276], ["N", 0.5657, 0.0901, 0.8157], ["Zr", 0.6333, 0.5244, 0.9636], ["N", 0.8264, 0.2871, 0.8093], ["Zr", 0.4244, 0.4941, 0.1871], ["Zr", 0.8692, 0.3308, 0.6104], ["Zr", 0.6679, 0.2883, 0.1328], ["O", 0.1784, 0.871, 0.4134], ["O", 0.901, 0.5057, 0.6342], ["O", 0.7097, 0.6613, 0.0487], ["Zr", 0.9141, 0.3266, 0.9637], ["Zr", 0.3749, 0.4645, 0.7548], ["O", 0.9975, 0.9285, 0.1492], ["Zr", 0.5913, 0.9948, 0.9678], ["O", 0.4572, 0.0343, 0.6109], ["N", 0.2533, 0.3489, 0.6386], ["Zr", 0.1133, 0.5124, 0.0709], ["O", 0.2564, 0.5988, 0.7732], ["O", 0.0282, 0.979, 0.7274], ["O", 0.8563, 0.2217, 0.1083], ["O", 0.2361, 0.588, 0.4437], ["Zr", 0.3443, 0.9431, 0.1048], ["Zr", 0.6217, 0.9879, 0.6682], ["O", 0.6668, 0.7035, 0.2912], ["N", 0.4873, 0.4728, 0.3589], ["N", 0.7699, 0.0984, 0.6534], ["O", 0.1223, 0.6949, 0.6074], ["O", 0.039, 0.149, 0.3571], ["Zr", 0.096, 0.4807, 0.3488], ["O", 0.7641, 0.3678, 0.2732], ["O", 0.6662, 0.7074, 0.555], ["N", 0.4951, 0.5619, 0.8453], ["Zr", 0.8242, 0.057, 0.4672], ["Zr", 0.4091, 0.2448, 0.9391], ["N", 0.7115, 0.8869, 0.0851], ["O", 0.2333, 0.5489, 0.212], ["O", 0.4702, 0.3062, 0.761], ["O", 0.4597, 0.2913, 0.5028], ["O", 0.2222, 0.8177, 0.1863], ["Zr", 0.5807, 0.673, 0.7151], ["N", 0.0558, 0.4336, 0.9091], ["Zr", 0.9033, 0.1048, 0.7861], ["La", 0.3549, 0.2078, 0.2923], ["O", 0.9886, 0.3671, 0.4455], ["Zr", 0.3782, 0.6965, 0.9187], ["N", 0.0149, 0.4104, 0.1955], ["Zr", 0.607, 0.0469, 0.2922], ["O", 0.0109, 0.7758, 0.8924], ["N", 0.2766, 0.1514, 0.8069], ["O", 0.6477, 0.8469, 0.77], ["Zr", 0.1296, 0.2483, 0.5076], ["O", 0.7105, 0.5175, 0.4441], ["O", 0.9515, 0.61, 0.3869], ["Zr", 0.3409, 0.9579, 0.4952], ["O", 0.2317, 0.0492, 0.2195], ["O", 0.2099, 0.6608, 0.9946], ["O", 0.7218, 0.6137, 0.8132], ["N", 0.4456, 0.5666, 0.5995], ["Zr", 0.6516, 0.2479, 0.773], ["O", 0.3844, 0.3305, 0.1112], ["N", 0.0193, 0.2408, 0.6614], ["La", 0.0377, 0.6047, 0.7722], ["O", 0.2181, 0.9112, 0.9628], ["O", 0.808, 0.2401, 0.4545], ["Zr", 0.9089, 0.2632, 0.2891], ["O", 0.2899, 0.3736, 0.8986], ["O", 0.6601, 0.9857, 0.4669], ["N", 0.8045, 0.0767, 0.2859], ["Zr", 0.0852, 0.9837, 0.3017], ["O", 0.4386, 0.0439, 0.3721], ["O", 0.9998, 0.6445, 0.1062], ["Zr", 0.3722, 0.1923, 0.6386], ["O", 0.0293, 0.1848, 0.9046]]}, "run_times": ["r²SCAN and HSE06 on the channel's crystal in our DFT code (4 atoms): 11 s on 16 vCPUs (Intel Xeon).", "melt, quench and vibrations of the glass with PET-MAD, 6 runs (105 atoms): 1,025 to 2,297 s each on 4 vCPUs (AMD EPYC, Intel Xeon).", "r²SCAN relaxation of the glass in our DFT code, 6 runs (105 atoms): 281 to 711 s each on 16 vCPUs (AMD EPYC, Intel Xeon).", "levels of the glass in our DFT code, once with HSE06 and twice with dielectric-dependent PBE0, 6 runs (105 atoms): 314 to 568 s each on 16 vCPUs (AMD EPYC, Intel Xeon).", "melt and quench of the insulator on the channel with PET-MAD, 10 runs (284 atoms): 699 to 1,599 s each on 16 vCPUs (AMD EPYC, Intel Xeon).", "r²SCAN relaxation of the stack in our DFT code, 10 runs (374 atoms): 461 to 2,555 s each on 16 vCPUs (AMD EPYC, Intel Xeon)."]}